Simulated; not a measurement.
{"formula": "Na5H7S4O18", "space_group": "P-1", "property": "electric field gradients and quadrupole couplings", "method": {"name": "r²SCAN", "program": "dft", "known_error": "In our tests on 74 crystals, 83 quadrupole couplings of various elements lay typically 10% from the measured ones, and within 25% four times in five, though small ones can be far off."}, "notes": ["The gradients are for atoms at rest. Vzz is the tensor's principal value of largest size. A coupling is the size of eQVzz/h, for the isotope's tabulated quadrupole moment Q (Stone, IAEA, INDC(NDS)-0833, 2021). A site's number counts its element's sites in the structure's order.", "Our tests had no ²H. Where water or a CH₃, NH₃ or NH₄ group turns, a measured coupling is an average, and can be far smaller.", "The remaining notes are on the crystal's structure and ground state.", "The gap in r²SCAN is typically 20 to 30% too narrow, by our tests."], "caution": "Some of these results are doubtful; see the notes after them.", "values": {"sites": {"Na1": {"Vzz_1e21_V_per_m2": -2.4, "asymmetry": 0.27, "Vzz_axis": "towards a neighbouring O", "isotope": "23Na", "quadrupole_coupling_size_MHz": 6.04, "highest_NQR_line_MHz": 3.06}, "Na2": {"Vzz_1e21_V_per_m2": 0.28, "asymmetry": 0.71, "Vzz_axis": "at 80° to its shortest bond (to O)", "isotope": "23Na", "quadrupole_coupling_size_MHz": 0.714, "highest_NQR_line_MHz": 0.386}, "Na3": {"Vzz_1e21_V_per_m2": -1.02, "asymmetry": 0.39, "Vzz_axis": "at 18° to its shortest bond (to O)", "isotope": "23Na", "quadrupole_coupling_size_MHz": 2.56, "highest_NQR_line_MHz": 1.31}, "H1": {"Vzz_1e21_V_per_m2": 0.46, "asymmetry": 0.97, "isotope": "2H", "quadrupole_coupling_size_MHz": 0.032, "highest_NQR_line_MHz": 0.031}, "H2": {"Vzz_1e21_V_per_m2": 3.69, "asymmetry": 0.14, "isotope": "2H", "quadrupole_coupling_size_MHz": 0.255, "highest_NQR_line_MHz": 0.2}, "H3": {"Vzz_1e21_V_per_m2": 3.93, "asymmetry": 0.12, "isotope": "2H", "quadrupole_coupling_size_MHz": 0.272, "highest_NQR_line_MHz": 0.212}, "H4": {"Vzz_1e21_V_per_m2": 2.6, "asymmetry": 0.21, "isotope": "2H", "quadrupole_coupling_size_MHz": 0.18, "highest_NQR_line_MHz": 0.144}, "S1": {"Vzz_1e21_V_per_m2": 3.28, "asymmetry": 0.17, "isotope": "33S", "quadrupole_coupling_size_MHz": 5.51, "highest_NQR_line_MHz": 2.77}, "S2": {"Vzz_1e21_V_per_m2": 5.62, "asymmetry": 0.31, "isotope": "33S", "quadrupole_coupling_size_MHz": 9.44, "highest_NQR_line_MHz": 4.79}, "O1": {"Vzz_1e21_V_per_m2": 13.4, "asymmetry": 0.02, "isotope": "17O", "quadrupole_coupling_size_MHz": 8.27, "highest_NQR_line_MHz": 2.48}, "O2": {"Vzz_1e21_V_per_m2": -14.0, "asymmetry": 0.88, "isotope": "17O", "quadrupole_coupling_size_MHz": 8.66, "highest_NQR_line_MHz": 2.33}, "O3": {"Vzz_1e21_V_per_m2": 13.6, "asymmetry": 0.16, "isotope": "17O", "quadrupole_coupling_size_MHz": 8.41, "highest_NQR_line_MHz": 2.51}, "O4": {"Vzz_1e21_V_per_m2": 13.5, "asymmetry": 0.12, "isotope": "17O", "quadrupole_coupling_size_MHz": 8.37, "highest_NQR_line_MHz": 2.5}, "O5": {"Vzz_1e21_V_per_m2": 13.7, "asymmetry": 0.06, "isotope": "17O", "quadrupole_coupling_size_MHz": 8.46, "highest_NQR_line_MHz": 2.54}, "O6": {"Vzz_1e21_V_per_m2": 14.5, "asymmetry": 0.98, "isotope": "17O", "quadrupole_coupling_size_MHz": 8.98, "highest_NQR_line_MHz": 2.38}, "O7": {"Vzz_1e21_V_per_m2": 13.4, "asymmetry": 0.12, "isotope": "17O", "quadrupole_coupling_size_MHz": 8.3, "highest_NQR_line_MHz": 2.48}, "O8": {"Vzz_1e21_V_per_m2": 12.9, "asymmetry": 0.12, "isotope": "17O", "quadrupole_coupling_size_MHz": 8.0, "highest_NQR_line_MHz": 2.39}, "O9": {"Vzz_1e21_V_per_m2": 14.2, "asymmetry": 0.47, "isotope": "17O", "quadrupole_coupling_size_MHz": 8.77, "highest_NQR_line_MHz": 2.53}}}, "structure": {"cell": {"a": 5.763, "b": 7.045, "c": 9.62, "alpha": 102.63, "beta": 98.74, "gamma": 99.98}, "sites": [["Na", "1a", 0, 0, 0], ["Na", "2i", 0.137, 0.1787, 0.3944], ["Na", "2i", 0.3591, 0.2537, 0.8063], ["H", "1f", 0.5, 0, 0.5], ["H", "2i", 0.0398, 0.6652, 0.0861], ["H", "2i", 0.1533, 0.3977, 0.0582], ["H", "2i", 0.2838, 0.5654, 0.6211], ["S", "2i", 0.2529, 0.6961, 0.3761], ["S", "2i", 0.404, 0.789, 0.8243], ["O", "2i", 0.0737, 0.8182, 0.4007], ["O", "2i", 0.1039, 0.3043, 0.9635], ["O", "2i", 0.2299, 0.5331, 0.4489], ["O", "2i", 0.2247, 0.9007, 0.7793], ["O", "2i", 0.2502, 0.6188, 0.2213], ["O", "2i", 0.3107, 0.568, 0.7272], ["O", "2i", 0.3612, 0.1359, 0.2059], ["O", "2i", 0.4093, 0.7663, 0.9702], ["O", "2i", 0.4968, 0.1683, 0.5594]], "relaxed_in": "r²SCAN", "starting_structure": "a guess, made by putting other elements into another crystal's structure, and relaxing or resizing it with learned potentials"}, "ground_state": {"method": "r²SCAN", "program": "dft", "energy_above_hull_meV_per_atom": 4, "magnetic_order": "none"}, "notes_on_the_results": {"notes": ["Where the asymmetry is near 1, Vzz's sign and axis say little."]}, "run_times": {"this_property": ["r²SCAN single point with electric field gradients (34 atoms, 120 k-points): 22 s on 16 vCPUs (Intel Xeon)."]}}